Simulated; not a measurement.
{"formula": "BaIn2Se4", "space_group": "Fddd", "property": "surface energy and band edges", "of": {"face": "(0 0 1)", "terminations": ["half a plane of Ba, with Se at 0.84 Å, In2Se2 at 2.82 Å, Se at 4.80 Å, Ba at 5.66 Å and Se at 6.53 Å beneath it as cut", "half a plane of Ba, with Se at 0.84 Å, In2Se2 at 2.82 Å, Se at 4.80 Å, Ba at 5.66 Å and Se at 6.53 Å beneath it as cut"]}, "method": {"name": "r²SCAN+rVV10 on a slab, with HSE06 for the band edges that are marked so", "program": "dft", "known_error": "In our tests on ten faces, ionisation energies were on average 0.4 eV off in HSE06 and 0.8 in r²SCAN, and up to 1.1 and 1.7 too low (MgO), and seven faces' affinities 0.3 and 0.4 eV off on average, and up to 0.9 and 1.2; the surface energy is untested."}, "notes": ["The band edges are the crystal's own, and leave out the face's states in the gap, which either side may hold.", "The cut leaves half of one plane on each side, and a face that ends in a whole plane can have very different values.", "The cut breaks 10.4 Ba–Se (3.34 to 3.42 Å) bonds per nm², for the two new faces together.", "The slab's two sides end in the same planes, but their atoms may lie differently, so its energy and stress are their means, and any pair of numbers has one for each.", "The slab is bare and stoichiometric. A learned potential (PET-OMat) chose its cut and starting positions, from which r²SCAN+rVV10 relaxed it, with its middle held. A reconstruction may have been missed.", "The remaining notes are on the crystal's structure and ground state.", "The gap in r²SCAN+rVV10 is typically 20 to 30% too narrow, by our tests."], "structure": {"origin_choice": 2, "cell": {"a": 13.639, "b": 22.529, "c": 22.768}, "sites": [["Ba", "8a", 0.125, 0.125, 0.125], ["Ba", "8b", 0.125, 0.125, 0.625], ["Ba", "16g", 0.125, 0.125, 0.3726], ["In", "32h", 0.0868, 0.3043, 0.2498], ["In", "32h", 0.1245, 0.2613, 0.7507], ["Se", "32h", 0.001, 0.25, 0.3372], ["Se", "32h", 0.0014, 0.2504, 0.6633], ["Se", "32h", 0.0043, 0.0927, 0.2488], ["Se", "32h", 0.0166, 0.0853, 0.7512]], "relaxed_in": "r²SCAN+rVV10", "starting_structure": "a calculated one from the Materials Project", "slab": {"atoms": 112, "thickness_A": 22.8, "surface_cell": {"a": 13.17, "b": 13.17, "gamma": 117.6}}}, "values": {"mean_surface_energy_J_per_m2": 0.53, "ionisation_energy_eV": [4.53, 4.53], "electron_affinity_eV": [2.31, 2.31], "ionisation_energy_hse06_eV": [4.79, 4.79], "electron_affinity_hse06_eV": [2.12, 2.11], "filled_surface_states_above_valence_top_eV": 0.45, "mean_tensile_surface_stress_averaged_over_directions_N_per_m": -0.1, "outer_atoms_move_out_from_slab_middle_A": [{"Ba": -0.53}, {"Ba": -0.48}]}, "ground_state": {"method": "r²SCAN+rVV10", "program": "dft", "energy_above_hull_meV_per_atom": 0, "magnetic_order": "none"}, "notes_on_the_results": {"notes": ["Another cut of this face gives 0.52 J/m², as the mean of its two sides."]}, "run_times": {"this_property": ["The learned potential PET-OMat, first guess at the structure, which DFT may not use (56 atoms): 7 s on 4 vCPUs (AMD EPYC).", "The learned potential PET-OMat, screening and relaxations of candidate slabs, 4 runs: from 96 s (at most 128 atoms, 1 face) to 7.9 min (at most 128 atoms, 9 faces) on 16 vCPUs, summing to 19 min.", "r²SCAN+rVV10 single point, 22 runs: from 8 s (56 atoms, 1 k-point, cell with vacuum) to 21 min (112 atoms, 25 k-points, cell with vacuum) on 16 vCPUs, summing to 77 min.", "r²SCAN+rVV10 single point (168 atoms, 16 k-points, cell with vacuum): 18 min on 32 vCPUs (Intel Xeon).", "r²SCAN+rVV10 single point (56 atoms, 12 k-points): 76 s on 4 vCPUs (Intel Xeon 6975P-C).", "r²SCAN+rVV10 single point (56 atoms, 4 k-points, cell with vacuum): 4 s on one H100 GPU.", "r²SCAN+rVV10 relaxation in a fixed cell, 7 runs (cell with vacuum): from 60 s (112 atoms, 4 k-points, 2 steps) to 10 min (112 atoms, 4 k-points, 7 steps) on 16 vCPUs, summing to 22 min.", "r²SCAN+rVV10 relaxation in a fixed cell (56 atoms, 4 k-points, cell with vacuum, 5 steps): 5 s on one H100 GPU.", "r²SCAN+rVV10 single point with band energies, 6 runs: from 14 s (56 atoms, 4 k-points, bands at 1 k-point) to 21 min (168 atoms, 4 k-points, bands at 12 k-points, cell with vacuum) on 16 vCPUs, summing to 63 min.", "HSE06 single point (56 atoms, 3 k-points): 23 s on 32 vCPUs (AMD EPYC).", "HSE06 single point, 4 runs (1 k-point, cell with vacuum): from 35 s (56 atoms) to 2.1 min (112 atoms) on 16 vCPUs (AMD EPYC), summing to 3.9 min.", "Together these used 59 vCPU-hours and 9 s of an H100.", "These runs were for 6 cuts of its faces together."]}}